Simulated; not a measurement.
{"series": "Loss of X from Sn(NMe2)3X as a radical, in the gas", "what_changes": "the ligand X", "about": "These values are gathered from the members' own records, and the series may have further members that aren't given here. A pair of members is compared in the methods that have both. The methods disagree on it if two put it in opposite orders, each by more than any stated margin, and it's otherwise too close to tell if one is within that margin. Signs are counted likewise. A percentage is null where the mean size is within the margin. Agreement between methods doesn't show that they're right.", "quantities": [{"quantity": "the reaction's enthalpy at 298 K, in kJ/mol", "methods_and_checks": ["Single points, in Gaussian bases, on PBE0-D3(BJ) structures, with shared vibrational and spin–orbit terms. CCSD(T) is in a triple-zeta basis, with MP2's correction to quadruple zeta. A member may never have been made. The check that follows covers only the members that are marked as within it. On 36 measured main-group bond enthalpies (nearly all to H, halogens or alkyls, and none of them to Ga or In), ωB97M-V is off by a mean of 10 kJ/mol (3.1%), and passes the marks that were set beforehand."], "members": [{"member": "SnH(NMe2)3 (X = H)", "note": "It's within the check.", "ωB97M-V": 288.3, "PBE0-D3(BJ)": 263.9, "r²SCAN-D4": 247.1, "ωB97M(2)": 286.5, "CCSD(T)": 286.0}, {"member": "SnMe(NMe2)3 (X = Me)", "note": "It's within the check.", "ωB97M-V": 269.1, "PBE0-D3(BJ)": 246.9, "r²SCAN-D4": 211.7, "ωB97M(2)": 269.5, "CCSD(T)": 264.4}, {"member": "Sn(iPr)(NMe2)3 (X = iPr, isopropyl)", "note": "It's within the check.", "ωB97M-V": 236.8, "PBE0-D3(BJ)": 210.3, "r²SCAN-D4": 174.9, "ωB97M(2)": 240.6, "CCSD(T)": 239.8}, {"member": "Sn(tBu)(NMe2)3 (X = tBu, tert-butyl)", "note": "It's within the check.", "ωB97M-V": 224.5, "PBE0-D3(BJ)": 195.2, "r²SCAN-D4": 159.8, "ωB97M(2)": 229.3, "CCSD(T)": 229.5}, {"member": "SnCl(NMe2)3 (X = Cl)", "note": "It's within the check.", "ωB97M-V": 378.7, "PBE0-D3(BJ)": 361.6, "r²SCAN-D4": 345.3, "ωB97M(2)": 376.1, "CCSD(T)": 369.7}, {"member": "Sn(NH2)(NMe2)3 (X = NH2, amido)", "ωB97M-V": 297.1, "PBE0-D3(BJ)": 272.4, "r²SCAN-D4": 245.0, "ωB97M(2)": 299.8, "CCSD(T)": 294.4}, {"member": "Sn(NMe2)4 (X = NMe2, dimethylamido)", "ωB97M-V": 238.3, "PBE0-D3(BJ)": 210.8, "r²SCAN-D4": 179.6, "ωB97M(2)": 243.9, "CCSD(T)": 243.3}, {"member": "Sn(NMe2)3(OH) (X = OH, hydroxo)", "ωB97M-V": 364.5, "PBE0-D3(BJ)": 338.9, "r²SCAN-D4": 322.1, "ωB97M(2)": 368.5, "CCSD(T)": 364.4}, {"member": "Sn(NMe2)3(OiPr) (X = OiPr, isopropoxo)", "ωB97M-V": 318.8, "PBE0-D3(BJ)": 288.7, "r²SCAN-D4": 266.7, "ωB97M(2)": 323.7, "CCSD(T)": 325.1}], "agreement": {"margin": 4.0, "all methods": {"on_each_member's_sign": {"agree": 9, "disagree": 0}, "on_each_pair's_order": {"agree": 34, "disagree": 0, "too_close_to_tell": 2}}, "PBE0-D3(BJ) against ωB97M-V": {"on_each_member's_sign": {"agree": 9, "disagree": 0}, "on_each_pair's_order": {"agree": 35, "disagree": 0, "too_close_to_tell": 1}, "mean_difference": -25.3, "mean_absolute_difference_as_percent_of_the_mean_size": 8.7, "mean_absolute_difference_in_changes_between_members_as_percent_of_their_mean_size": 6.8}, "r²SCAN-D4 against ωB97M-V": {"on_each_member's_sign": {"agree": 9, "disagree": 0}, "on_each_pair's_order": {"agree": 34, "disagree": 0, "too_close_to_tell": 2}, "mean_difference": -51.5, "mean_absolute_difference_as_percent_of_the_mean_size": 17.7, "mean_absolute_difference_in_changes_between_members_as_percent_of_their_mean_size": 18.9}, "ωB97M(2) against ωB97M-V": {"on_each_member's_sign": {"agree": 9, "disagree": 0}, "on_each_pair's_order": {"agree": 35, "disagree": 0, "too_close_to_tell": 1}, "mean_difference": 2.42, "mean_absolute_difference_as_percent_of_the_mean_size": 1.2, "mean_absolute_difference_in_changes_between_members_as_percent_of_their_mean_size": 5.3}, "CCSD(T) against ωB97M-V": {"on_each_member's_sign": {"agree": 9, "disagree": 0}, "on_each_pair's_order": {"agree": 35, "disagree": 0, "too_close_to_tell": 1}, "mean_difference": 0.0556, "mean_absolute_difference_as_percent_of_the_mean_size": 1.5, "mean_absolute_difference_in_changes_between_members_as_percent_of_their_mean_size": 9.3}}}, {"quantity": "the length of the bond that breaks, in Å", "methods_and_checks": ["Relaxed in PBE0-D3(BJ), in the DFT code. On 33 measured gas-phase bond lengths, PBE0-D3(BJ) is off by a mean of 0.009 Å (0.5%), and passes the marks that were set beforehand."], "members": [{"member": "SnH(NMe2)3 (X = H)", "PBE0-D3(BJ)": 1.714}, {"member": "SnMe(NMe2)3 (X = Me)", "PBE0-D3(BJ)": 2.135}, {"member": "Sn(iPr)(NMe2)3 (X = iPr, isopropyl)", "PBE0-D3(BJ)": 2.159}, {"member": "Sn(tBu)(NMe2)3 (X = tBu, tert-butyl)", "PBE0-D3(BJ)": 2.178}, {"member": "SnCl(NMe2)3 (X = Cl)", "PBE0-D3(BJ)": 2.371}, {"member": "Sn(NH2)(NMe2)3 (X = NH2, amido)", "PBE0-D3(BJ)": 2.03}, {"member": "Sn(NMe2)4 (X = NMe2, dimethylamido)", "PBE0-D3(BJ)": 2.023}, {"member": "Sn(NMe2)3(OH) (X = OH, hydroxo)", "PBE0-D3(BJ)": 1.973}, {"member": "Sn(NMe2)3(OiPr) (X = OiPr, isopropoxo)", "PBE0-D3(BJ)": 1.97}]}]}